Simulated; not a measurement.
{"formula": "MnRh2O4", "space_group": "Fd-3m", "property": "surface energy and band edges", "of": {"face": "(1 1 1)", "terminations": ["Rh, with Mn at 0.62 Å beneath it as cut", "Mn, with 3 O at 0.69 Å beneath it as cut"]}, "method": {"name": "r²SCAN+U (U = 1.7 eV on Mn) on a slab, with HSE06 for the band edges that are marked so", "program": "dft"}, "notes": ["The cut breaks 9.3 Rh–O (2.05 Å) and 6.2 Mn–O (2.06 Å) bonds per nm², for the two new faces together.", "The slab's two sides differ, so its energy and stress are their means, and any pair of numbers is in the order of the terminations.", "With a U, the d or f electrons at a face may have several states, and no other was sought.", "The slab is bare and stoichiometric. A learned potential (PET-OMat) chose its cut and starting positions, from which r²SCAN+U relaxed it, with its middle held.", "The remaining notes are on the crystal's structure and ground state.", "In our tests on oxides, the gap in r²SCAN with a U missed measured ones by 0.5 eV on average, and was about as often too wide as too narrow.", "r²SCAN+U can choose the wrong magnetic order, or give one to a crystal that really has none."], "caution": "Some of these results are doubtful; see the notes after them.", "structure": {"origin_choice": 2, "cell": {"a": 8.634}, "sites": [["Mn", "8a", 0.125, 0.125, 0.125], ["Rh", "16d", 0.5, 0.5, 0.5], ["O", "32e", 0.2627, 0.2627, 0.2627]], "relaxed_in": "r²SCAN+U (U = 1.7 eV on Mn)", "starting_structure": "a calculated one from the Materials Project", "slab": {"atoms": 70, "thickness_A": 24.9, "surface_cell": {"a": 6.11, "b": 6.11, "gamma": 120.0}}}, "values": {"mean_surface_energy_J_per_m2": null, "ionisation_energy_eV": null, "electron_affinity_eV": null}, "ground_state": {"method": "r²SCAN+U", "program": "dft", "energy_above_hull_meV_per_atom": 0, "magnetic_order": "antiferromagnetic"}, "notes_on_the_results": {"notes": ["The slab, or the cell that it's set against, may not have kept the crystal's state of spins and orbitals, since the slab has under a quarter of that cell's gap. So its figures are unreliable, and none is given as a value."], "on_the_method": {"known_error": "None applies, since it gives no value."}}, "run_times": {"this_property": ["The learned potential PET-OMat, first guess at the structure, which DFT may not use (14 atoms): 7 s on 4 vCPUs (Intel Xeon).", "The learned potential PET-OMat, screening and relaxations of candidate slabs, 4 runs: from 57 s (at most 96 atoms, 1 face) to 8.1 min (at most 96 atoms, 7 faces) on 16 vCPUs, summing to 15 min.", "r²SCAN+U single point, 30 runs (spin-polarised): from 21 s (42 atoms, 16 k-points, cell with vacuum) to 36 min (140 atoms, 45 k-points, cell with vacuum) on 16 vCPUs (AMD EPYC), summing to 3.0 h.", "r²SCAN+U single point, 7 runs (spin-polarised): from 25 s (14 atoms, 80 k-points) to 6.4 min (42 atoms, 81 k-points, cell with vacuum) on 4 vCPUs, summing to 13 min.", "r²SCAN+U single point, 2 runs (spin-polarised): 15 s (84 atoms, 54 k-points, cell with vacuum) and 16 s (28 atoms, 702 k-points) on one H100 GPU.", "r²SCAN+U single point (140 atoms, 54 k-points, spin-polarised, cell with vacuum): 9.5 min on 32 vCPUs (AMD EPYC).", "r²SCAN+U relaxation in a fixed cell, 14 runs (spin-polarised, cell with vacuum): from 91 s (70 atoms, 36 k-points, 4 steps) to 16 min (84 atoms, 24 k-points, 8 steps) on 16 vCPUs, summing to 76 min.", "r²SCAN+U relaxation in a fixed cell (42 atoms, 36 k-points, spin-polarised, cell with vacuum, 4 steps): 6 s on one H100 GPU.", "r²SCAN+U relaxation in a fixed cell (140 atoms, 24 k-points, spin-polarised, cell with vacuum, 3 steps): 7.4 min on 32 vCPUs (AMD EPYC).", "HSE06 single point (14 atoms, 4×4×4 k-mesh, spin-polarised): 19 s on 16 vCPUs (AMD EPYC).", "r²SCAN+U single point with band energies (14 atoms, 4×4×4 k-mesh, bands at 1 k-point, spin-polarised): 12 s on 4 vCPUs (AMD EPYC).", "r²SCAN+U single point with band energies, 2 runs (140 atoms, spin-polarised, cell with vacuum): 12 min (15 k-points, bands at 14 k-points) and 17 min (16 k-points, bands at 20 k-points) on 16 vCPUs (AMD EPYC).", "HSE06 single point, 5 runs (spin-polarised, cell with vacuum): from 6.9 min (84 atoms, 4 k-points) to 16 min (42 atoms, 16 k-points) on 16 vCPUs (AMD EPYC), summing to 61 min.", "HSE06 single point (84 atoms, 8 k-points, spin-polarised, cell with vacuum): 12 min on 32 vCPUs (AMD EPYC).", "Together these used 112 vCPU-hours and 37 s of an H100.", "These runs were for 7 cuts of its faces together."]}}